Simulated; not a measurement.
{"formula": "RaLaZnRuO6", "space_group": "Cm", "property": "magnetocrystalline anisotropy and orbital moments", "method": {"name": "r²SCAN with spin–orbit coupling, in the projected form, by second variation", "program": "dft", "known_error": "On insulators with first-row d³ or high-spin d⁵ ions in our tests, it missed the measured anisotropy by up to 0.35 meV per magnetic atom. On eight of those in the DFT code, second variation missed by up to 0.13 meV, which was half of that crystal's measured value, and gave the wrong sign for one with a tiny anisotropy. r²SCAN has no unique form for spins that can tilt. On 60 random magnets with small cells, in the DFT code but with older PAW data and coarser k-meshes, the spin–orbit part in its multicollinear form, which we trust less, differed from the projected form's by a median of 21%, and had the other sign for 6. In the projected form, second variation came within 10% of self-consistent runs for 56 of the 58 of those that had both."}, "notes": ["These values belong to the calculated collinear order, which may well not be the real one, and another order would have others.", "In the calculated order, spins are opposed in half of the Ru–Ru pairs at 5.68 Å and in 3/4 at 5.71 Å. The real crystal's pattern can be another.", "With so heavy an element, second variation can be a third off a self-consistent result.", "With 4d and 5d ions we have set three insulators against measurements, whose sizes are uncertain by a factor of two or three. For SrRu₂O₆ and NaOsO₃ r²SCAN gave the measured easy axis, but a smaller size, by up to about five times, or fifteen with canting left out. For (NH₄)₂ReF₆, with rubidium standing in for its ammonium, it gave about twice the size that a powder's susceptibility suggests, and the other sign.", "The anisotropy is for 0 K, and includes the dipolar energy. We haven't tested the orbital moments against measurements.", "An element's sites are numbered as they come in the structure.", "The remaining notes are on the crystal's structure and ground state.", "Nearly all the compounds of Ra from which the hull is built are copies of like elements' compounds, so a missing competing phase is likelier than usual.", "With spin–orbit coupling a gap in r²SCAN is usually too narrow, so it needn't be nearer the real one than the gap without.", "The magnetic orders were compared without spin–orbit coupling, which is strong on Ru, and can change which is lowest.", "r²SCAN can choose the wrong magnetic order, or give one to a crystal that really has none."], "caution": "The crystal's structure or ground state is in some doubt; see the notes after the results.", "values": {"anisotropy_constant_MJ_per_m3": 0.24, "anisotropy_energy_meV_per_magnetic_atom": 0.2, "easy_axis": "[0.11 1 0.46]", "hard_axis": "[1 0.42 −0.76]", "direction_is_clear_of_the_known_error": false, "orbital_moments_μB": {"spins along [0.11 1 0.46]": {"Ru": -0.007, "O1": 0.009, "O2": 0.005, "O3": 0.001, "O4": 0.003}, "spins along [0.51 −0.28 1]": {"Ru": -0.007, "O1": 0.0, "O2": -0.001, "O3": 0.007, "O4": 0.005}}}, "structure": {"cell": {"a": 9.814, "b": 5.715, "c": 5.728, "beta": 125.33}, "sites": [["Ra", "2a", 0, 0, 0], ["La", "2a", 0.4991, 0, 0.511], ["Zn", "2a", 0.7472, 0, 0.2494], ["Ru", "2a", 0.2489, 0, 0.7468], ["O", "2a", 0.0087, 0, 0.4736], ["O", "2a", 0.4906, 0, 0.0718], ["O", "4b", 0.2179, 0.2583, 0.9389], ["O", "4b", 0.2836, 0.2273, 0.5254]], "relaxed_in": "r²SCAN", "starting_structure": "a guess, made by putting other elements into another crystal's structure, with its cell estimated from like compounds, by learned potentials and a fit to DFT's volumes"}, "ground_state": {"method": "r²SCAN", "program": "dft", "energy_above_hull_meV_per_atom": 54, "magnetic_order": "antiferromagnetic"}, "notes_on_the_results": {"notes": ["Spin–orbit coupling is added to the collinear state by second variation. In r²SCAN the spin moments within atomic spheres are Ru ±1.51, O1 ±0.17, O2 ±0.11, O3 ±0.13, O4 ±0.11 μB. Without spin–orbit coupling, and on a rough k-mesh, the gap is about 1.4 eV.", "The easiest direction comes out as [0.11 1 0.46]. Spins along [0.51 −0.28 1] cost 0.198 meV per magnetic atom more, and along [1 0.42 −0.76], the hardest, 0.347. The barrier between the first two is K = 0.241 MJ/m³, to within about 0.001 from the k-points and their smearing. In our tests on insulators semilocal functionals have missed by as much as this K, so which direction is easiest is in some doubt. The order has less symmetry than the crystal, and this is for the domain whose spins are reversed by the shortest step along [1 −1 0] and kept by that along [110].", "In meV per magnetic atom, the energy along [0.51 −0.28 1] less that along [0.11 1 0.46] is made of +0.207 from spin–orbit coupling in second variation and −0.010 from the dipolar fields between the atoms (without a sample's shape). Half the change in each element's spin–orbit energy is Ra +0.089, La +0.002, Zn −0.003, Ru +0.107, O +0.021. That splits what two elements cause together equally between them, and would add up to the first part if second order were exact.", "Orbital moments are means over a site's atoms, projected on orthogonalised (Löwdin) atomic orbitals, in second variation, and positive where parallel to the atom's spin.", "The dipolar part is summed over the spin density of the run without spin–orbit coupling. It leaves out each atom's field on itself, taking an atom to be all the points that lie nearest to it.", "In its projected form, r²SCAN sees the spin density only along the direction that is being tested, so a tilt of the spins away from that direction has no exchange field.", "The finest k-mesh has 256 points, with a smearing of 0.05 eV. The directions are compared by their free energies at that smearing. The PAW data and the cutoff, of 594 eV, are the defaults of the DFT code.", "The remaining notes are on the crystal's structure and ground state.", "Without a U, the gap in r²SCAN of a compound with moments on an open d shell can be several times too narrow."]}, "run_times": {"this_property": ["r²SCAN single point (20 atoms, 32 k-points, spin-polarised): 35 s on 4 vCPUs (Intel Xeon).", "NumPy and SciPy, dipolar sum over the spin density: 12 s on 4 vCPUs (Intel Xeon).", "r²SCAN single point with force-theorem magnetic anisotropy, continued from the converged state, 2 runs (20 atoms, 32 k-points, spin-polarised): 2.0 min and 10 min (256-point k-mesh for the non-self-consistent bands) on 4 vCPUs (Intel Xeon).", "Together these used 53 vCPU-minutes."]}}